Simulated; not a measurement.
{"material": "amorphous La₆₁Zr₃₉ oxide", "nominal_atomic_percent": {"La": 22.63, "O": 62.89, "Zr": 14.47}, "how_its_cells_were_made": "The learned potential PET-MAD-S 1.6 cooled 6 melts of about 97 atoms (starting temperature 3900 to 4500 K) at 87 to 300 K/ps, with its pressure corrected to DFT's, to 45% of their starting temperature, and then to 300 K in a few ps. VASP, in r²SCAN+rVV10 without spin, then relaxed each glass's atoms and volume at 0 K. Springs kept the hot anions from pairing. So fast a quench leaves more disorder than a real glass has, and the composition may really crystallise or unmix.", "cell": "Number 3 of 6. One cell's values scatter about the glass's.", "atoms_in_the_cell": {"La": 22, "O": 61, "Zr": 14}, "structure": {"method": "A learned potential's quench, last relaxed in r²SCAN+rVV10 by our DFT code.", "cubic_cell_side_angstrom": 11.36, "positions_angstrom": {"La": [[10.96, 4.53, 0.44], [5.9, 4.71, 4.71], [11.29, 0.35, 7.63], [8.97, 7.68, 0.38], [11.23, 3.79, 6.66], [6.56, 1.21, 3.98], [3.84, 2.08, 1.79], [4.0, 10.02, 6.87], [2.36, 5.86, 7.95], [1.41, 0.3, 4.18], [7.72, 10.2, 8.71], [0.2, 8.7, 9.52], [1.78, 4.52, 3.69], [9.09, 6.85, 7.6], [7.57, 2.37, 7.1], [3.45, 2.23, 6.79], [9.93, 2.3, 3.53], [9.26, 0.87, 0.01], [7.21, 8.81, 4.85], [1.26, 7.98, 2.17], [9.26, 6.0, 3.64], [1.16, 11.25, 0.37]], "O": [[6.68, 3.27, 9.02], [4.17, 5.56, 9.42], [3.3, 3.69, 0.04], [2.17, 4.06, 6.01], [8.5, 10.12, 1.07], [9.76, 7.57, 5.46], [7.03, 0.08, 10.66], [6.56, 8.05, 0.42], [8.03, 1.73, 1.99], [4.78, 5.44, 0.67], [8.5, 10.88, 4.14], [8.65, 8.25, 2.94], [4.05, 2.57, 9.1], [3.73, 0.89, 3.95], [3.15, 1.06, 11.04], [11.28, 9.02, 0.63], [2.47, 10.47, 2.18], [0.5, 2.19, 11.24], [9.15, 4.12, 7.78], [6.95, 5.72, 2.62], [0.1, 6.39, 7.2], [5.48, 0.11, 2.03], [7.13, 6.05, 8.71], [5.75, 3.17, 2.8], [4.36, 5.83, 6.45], [8.85, 0.57, 7.78], [4.25, 6.22, 3.51], [11.09, 1.63, 5.56], [9.73, 5.83, 10.27], [5.13, 8.17, 5.83], [7.18, 6.23, 5.86], [1.55, 2.38, 2.91], [8.09, 2.97, 4.83], [2.11, 7.27, 9.98], [1.26, 2.38, 8.19], [10.71, 0.32, 2.15], [10.88, 11.05, 9.9], [7.02, 4.82, 11.22], [5.39, 0.19, 8.24], [2.34, 7.9, 6.75], [9.18, 8.52, 9.48], [5.61, 8.88, 2.69], [1.65, 5.6, 1.5], [5.53, 2.63, 5.85], [3.03, 9.23, 4.52], [7.3, 8.52, 7.24], [5.59, 10.61, 4.96], [3.54, 7.71, 0.79], [5.7, 2.39, 0.12], [4.71, 8.34, 8.59], [9.19, 4.12, 2.13], [1.47, 6.88, 4.37], [1.4, 4.68, 10.02], [0.04, 9.38, 3.96], [10.96, 4.39, 4.4], [9.04, 3.11, 10.95], [4.84, 10.25, 10.95], [2.26, 0.19, 6.46], [2.26, 9.95, 9.79], [10.53, 6.53, 1.79], [11.28, 9.4, 7.22]], "Zr": [[8.3, 4.47, 9.66], [5.82, 6.94, 7.48], [5.07, 0.87, 10.12], [7.32, 3.57, 1.48], [0.32, 8.05, 5.77], [6.45, 10.06, 0.9], [3.47, 7.3, 5.09], [5.47, 6.89, 1.81], [2.04, 2.71, 10.06], [9.7, 10.01, 2.88], [2.87, 5.76, 11.29], [4.24, 10.33, 3.32], [5.24, 4.1, 10.31], [3.67, 8.7, 10.29]]}}, "density": {"method": "The volume that VASP's r²SCAN+rVV10 gave after the learned potential's quench.", "known_error": "It was 4% from the measured density (root mean square) in 45 oxide glasses and dense films.", "g_per_cm3": 6.01}, "thermal_conductivity": {"method": "Calculated by the harmonic theory of Allen and Feldman, in r²SCAN+rVV10 without spin, by our plane-wave PAW DFT code. That relaxed the cell's atoms again at its volume, to 0.003 eV/Å, and found its force constants by perturbation theory, at 500 eV and Γ. They were interpolated to 4×4×4 wavevectors, with the long-ranged forces of the Born charges. A mode's diffusivity sums its couplings to the others by the heat flux, and we gave that sum's delta function a Gaussian's standard deviation of 0.94 meV, which is four spacings of the lower half of the modes. The modes have Bose–Einstein statistics, and the structure is frozen at every temperature. Anharmonicity, the long free paths of sound waves, any electrons' heat and a film's interfaces are left out.", "known_error": "It usually reads low, and it failed its check on films. For about 55 bulk oxide glasses at room temperature, it gave a median 0.8 of the measured value, and 0.65 to 1.1 for eight in ten. About a quarter of those were measured as diffusivities, which we multiplied by our own heat capacities. For 19 oxide and nitride films the median was 0.8 too, but that range was 0.5 to 1.6, and it predicted the changes between one laboratory's films no better than assuming none. In–Zn and In–Ga–Zn oxides read 0.45 to 0.75, and no oxide of Hf or Zr could be checked. Other temperatures are nearly unchecked, and the cold values can be much lower still, as Si₃N₄'s was at 100 K.", "at_300_k_w_per_m_k": 0.801, "along_x_y_and_z_at_300_k_w_per_m_k": [0.815, 0.827, 0.762], "by_temperature_w_per_m_k": {"100 K": 0.434, "150 K": 0.587, "200 K": 0.689, "250 K": 0.756, "300 K": 0.801, "400 K": 0.854, "500 K": 0.882, "600 K": 0.899}}, "dielectric_response": {"method": "Perturbation theory in r²SCAN+rVV10 by our DFT code, on a shifted 2×2×2 mesh, with the ions' part from the harmonic modes at Γ. One soft mode can dominate that part in a cell.", "known_error": "These weren't themselves checked against measurements. In 356 oxide cells both constants were a median 2% above those of a method in VASP, whose static constant erred by about 25% against measured oxides. That one was 1.6 to 1.8 times too high for five of nine films with much La or Zr, and only 0.4 to 0.6 of the four highest measured constants, those of Nb₂O₅, SrTa₂O₆, LaLuO₃ and a bismuth borate.", "electronic_dielectric_constant": 4.42, "static_dielectric_constant": 25.3, "mean_born_charges_e": {"La": 4.17, "O": -2.63, "Zr": 4.93}}, "notes_on_the_results": {"remarks": ["3 of the 6 melts showed Bragg peaks at first, and ended amorphous only when cooled again, faster."]}, "run_times": ["r²SCAN+rVV10 relaxation, perturbation theory with a field and Allen–Feldman sums in our DFT code (97 atoms): 679 s on 16 vCPUs (AMD EPYC)."]}